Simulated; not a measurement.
{"formula": "AgZnGaTe3", "space_group": "Cm", "property": "point defect", "of": {"defect": "N on Te's site", "site": ["Te", "2a", 0.8269, 0, 0.0819]}, "method": {"name": "HSE06 supercell at one k-point, with the atoms held where r²SCAN+rVV10 left them after a search in PBEsol, and corrected for its size", "program": "VASP 6.6.1, with our DFT code for the band gap and the permittivities, and pydefect 0.10.1 for the correction", "known_error": "Only two deep acceptors' levels were checked, which were 0.06 and 0.13 eV deeper than measured."}, "notes": ["Only the nearest neighbours are listed, so longer bonds may be left out.", "A shallow level's depth isn't the hybrid's own, since the model takes its mass and permittivity from the study in r²SCAN.", "The remaining notes are on the crystal's structure and ground state.", "r²SCAN+rVV10 puts Cu's and Ag's filled d levels too high, so such a compound's gap is typically 0.6 to 1.1 eV too narrow, and can close.", "With spin–orbit coupling a gap in r²SCAN+rVV10 is usually too narrow, so it needn't be nearer the real one than the gap without."], "caution": "Some of these results are doubtful; see the notes after them.", "values": {"host_band_gap_eV": 0.98, "stable_charges": [0, -1], "transition_levels": [{"charges": "0/-1", "above_valence_band_eV": 0.03, "below_conduction_band_eV": 0.94, "kind": "shallow acceptor"}]}, "structure": {"cell": {"a": 14.475, "b": 4.325, "c": 6.264, "beta": 115.54}, "sites": [["Ag", "2a", 0, 0, 0], ["Zn", "2a", 0.3327, 0, 0.3272], ["Ga", "2a", 0.6645, 0, 0.6748], ["Te", "2a", 0.1719, 0, 0.4286], ["Te", "2a", 0.4971, 0, 0.7254], ["Te", "2a", 0.8269, 0, 0.0819]], "relaxed_in": "r²SCAN+rVV10", "starting_structure": "a calculated one, made by putting other elements into a structure from the Materials Project or the Crystallography Open Database and relaxing it with the learned potential PET-OMat"}, "ground_state": {"method": "r²SCAN+rVV10", "program": "our DFT code", "energy_above_hull_meV_per_atom": 17, "magnetic_order": "none"}, "notes_on_the_results": {"notes": ["Charges from +1 to −1 were calculated, in a supercell of 48 atoms whose images lie 10.7 Å apart. There, at one mean-value k-point, away from Γ, VASP relaxed twelve defect structures with PBEsol, and then, with r²SCAN+rVV10, the best at each charge that the defect held. A relaxation stops, often at its first step in the second functional, once it is predicted to gain under 4 meV more in the first or 8 meV in the second, and that gain is counted. One that runs out of steps may have up to 50 meV left. The size correction (after Kumagai and Oba) uses a static permittivity of 10.5 to 11.2 by axis, from our DFT code's perturbation theory with r²SCAN. That functional gives this crystal a direct gap of only 0.53 eV, so the permittivity is a rough one, from a coarse k-mesh that avoids the points of high symmetry. Of three sites it is on the one that is lowest at a charge of −1, by 0.04 and 0.30 eV in PBEsol. Its other charges were started only there, and on another site its levels may differ.", "VASP then ran HSE06 on two of the defect's structures and on the perfect cell, with the atoms held. Those are the states that were stable in r²SCAN or might become so, and the hybrid hasn't tested any other charge. The valence-band top is the perfect cell's highest level, moved by r²SCAN's step from its k-point to the true top, and the gap of 1.0 eV is HSE06's by our DFT code. These values leave out spin–orbit coupling, which narrows the ground state's gap by 0.11 eV.", "As the Fermi level rises through the gap, the defect's charge goes from 0 to −1. (0/−1) is shallow: no deeper state of its hole was found, and a hydrogen-like model with a calculated band mass of 0.29 free-electron masses binds it by roughly 0.033 eV. No positive state was found to be stable in the gap.", "Counting from the valence-band top, the study from r²SCAN+rVV10's energies, in the same gap, has (0/−1) shallow, about 0.033 eV from the valence-band top by a hydrogen-like model.", "At a charge of −1, it has 1 Ga at 1.92 Å, 2 Zn at 1.96 Å and 1 Ag at 2.27 Å, where Te had 1 Ga at 2.62 Å, 2 Zn at 2.63 Å and 1 Ag at 2.77 Å.", "In HSE06 some of the charge is in a band at a charge of 0, so that state is left out.", "These further numbers aren't settled. A state at a charge of 0 isn't counted, since some of the charge is in a band. If it is counted, then by HSE06's own states, at 0 and −1, (0/−1) lies 0.21 eV inside the valence band. The energy of so spread a hole depends on the cell. At its one k-point, the perfect crystal's highest filled level lies 0.44 eV below the valence-band top, and the hole gains up to 0.09 eV by exchange with itself."]}, "run_times": {"this_property": ["Our DFT code, r²SCAN single point, 2 runs (6 atoms): 7 s (48 k-points) and 25 s (192 k-points) on 4 vCPUs (Intel Xeon).", "Our DFT code, r²SCAN single point with band energies, 3 runs (6 atoms, 135 k-points): from 12 s (bands at 4 k-points) to 43 s (bands at 204 k-points) on 4 vCPUs (Intel Xeon 6975P-C), summing to 71 s.", "Our DFT code, HSE06 single point with band energies (6 atoms, 100 k-points, bands at 3 k-points): 87 s on 16 vCPUs (AMD EPYC).", "Our DFT code, HSE06 single point (6 atoms, 100 k-points): 37 s on 16 vCPUs (AMD EPYC 9R45).", "Our DFT code, r²SCAN DFPT permittivity and Born charges with their ground state (6 atoms, 48 k-points): 2.8 min on 4 vCPUs (AMD EPYC 9R45).", "Our DFT code, r²SCAN DFPT Γ-point phonons with their ground state (6 atoms, 48 k-points): 9.1 min on 4 vCPUs (AMD EPYC 9R45).", "pydefect, finite-size charge corrections, 12 runs: 2 to 4 s each on 4 vCPUs (AMD EPYC), summing to 29 s.", "Its runs, timed or not, include those on the perfect crystal, and the semilocal search for the defect's structures."]}}